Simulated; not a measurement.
{"formula": "Cu2NiF6", "space_group": "C2/m", "property": "relaxed structure and formation energy", "method": {"name": "r²SCAN+U (U = 2.4 eV on Ni)", "program": "dft", "known_error": "On oxides and halides with a U in our tests, it missed measured formation enthalpies by 0.03 eV per atom and volumes by 1% on average. Its competing phases and elements may have used any of our builds. Put on one zero, their energies agreed within 0.13 meV per atom in nine of ten, but about one magnetic run in fifty ended in another state."}, "notes": ["A learned potential took the relaxation's first steps, and DFT finished it. No distortion of lower symmetry was looked for, except any that an order of spins or orbitals brings, so the crystal may be unstable against one.", "The hull is built from a list of measured and predicted phases of these elements, in the same method. Most of those were relaxed by a learned potential and then loosely by DFT, which in a few left the potential's cell as it was.", "The energies of the metals with a U, and of O₂, F₂ and Cl₂, each have a shift that is fitted to measured formation enthalpies.", "In our tests on fluorides of Cr and Co, the method favoured the metal's higher valence by about 0.2 eV per metal atom, which bears on the energy above the hull.", "A label such as F1 counts that element's sites, in the structure's order.", "The formation energy is relative to fcc Cu, Ni's fitted energy and F₂'s fitted energy.", "Our list of phases has no other structure of this formula, so none was compared.", "r²SCAN+U can choose the wrong magnetic order, or give one to a crystal that really has none."], "caution": "Some of these results are doubtful; see the notes after them.", "values": {"formation_energy_eV_per_atom": -1.955, "energy_above_hull_meV_per_atom": 46, "band_gap_eV": 0.91, "gap_is_direct": false, "least_direct_gap_eV": 1.1, "density_g_per_cm3": 4.94, "volume_Å3_per_atom": 11.2, "magnetic_order": "ferrimagnetic", "kind_of_order_is_decided_in_this_method": true, "net_moment_μB_per_formula_unit": 0.0, "dimensions_of_bonding": 3, "is_polar": false, "nearest_neighbours_Å": {"Cu–F": 1.89, "Ni–F": 1.99}, "neighbours": {"Cu": "6 F (2 at 1.89, 2 at 1.95 and 2 at 2.29 Å) [CuF₆ octahedron, uneven bonds, angles 84 to 94°]", "Ni": "6 F (4 at 1.99 and 2 at 2.09 Å) [NiF₆ octahedron, angles 87 to 93°]", "F1": "2 Cu at 1.95 Å and 1 Ni at 2.09 Å", "F2": "2 Cu at 1.89 and 2.29 Å and 1 Ni at 1.99 Å"}, "shortest_distances_of_other_pairs_Å": {"Cu–Cu": 2.9, "Cu–Ni": 3.54}, "lowest_mixture_of_other_formulas": [{"formula": "CuF2", "space_group": "P2_1/c", "share_of_atoms": 0.667, "formation_energy_eV_per_atom": -1.847, "structure_is_from": "the Materials Project"}, {"formula": "NiF2", "space_group": "P4_2/mnm", "share_of_atoms": 0.333, "formation_energy_eV_per_atom": -2.309, "structure_is_from": "the Materials Project"}], "energy_above_that_mixture_meV_per_atom": 46}, "structure": {"cell": {"a": 5.392, "b": 8.397, "c": 4.469, "beta": 94.75}, "sites": [["Cu", "4g", 0, 0.3273, 0], ["Ni", "2c", 0, 0, 0.5], ["F", "4i", 0.3393, 0, 0.7641], ["F", "8j", 0.147, 0.1663, 0.2514]], "relaxed_in": "r²SCAN+U (U = 2.4 eV on Ni)", "before_relaxation": {"source": "a calculated one from the Alexandria database", "space_group": "P-31m", "cell": {"a": 5.191, "c": 4.403}, "sites": [["Cu", "2c", "1/3", "2/3", 0], ["Ni", "1b", 0, 0, 0.5], ["F", "6k", 0.3323, 0, 0.2446]]}}, "notes_on_the_results": {"notes": ["The crystal's relaxation began in space group P-31m with 9 atoms in the primitive cell, and didn't keep that symmetry.", "Through its 6 F, Cu shares edges with 3 Cu, and corners with 6 Ni. Through its 6 F, Ni shares corners with 12 Cu.", "Occupations of the d shells' natural orbitals, out of 1 for each spin, with U = 2.4 eV on Ni: Ni, majority 1.00 × 3, 0.99 × 2 and minority 1.00 × 3, 0.11, 0.08.", "The band gap is indirect, from the zone-boundary point k = (0, 0, 0.5) to the zone-boundary point k = (0, 1, 0.5). Both edges of the gap belong to the spin of the negative moments. The least direct gap within one spin lies at a point near k = (0.36, 0, −0.21). Here k is in the reciprocal axes of the conventional cell.", "The crystal has moments on Cu, which has no U, and in our tests on such compounds the gap in r²SCAN+U was typically a third of HSE06's."]}, "run_times": {"relaxation_and_ground_state": ["The learned potential PET-OMat, first guess at the structure, which DFT may not use (9 atoms): 11 s on 4 vCPUs (AMD EPYC).", "r²SCAN+U single point, 12 runs (9 atoms): from 8 s (96 k-points, spin-polarised) to 29 s (252 k-points, spin-polarised, light settings) on 4 vCPUs (AMD EPYC), summing to 3.3 min.", "r²SCAN+U single point, 15 runs (spin-polarised): from 11 s (18 atoms, 196 k-points, light settings) to 65 s (18 atoms, 192 k-points, light settings) on 16 vCPUs (AMD EPYC), summing to 5.6 min.", "r²SCAN+U search for the lowest filling of the orbitals (9 atoms, 36 k-points, spin-polarised, light settings): 12 s on 4 vCPUs (AMD EPYC).", "r²SCAN+U relaxation, 9 runs (spin-polarised): from 13 s (9 atoms, 576 k-points, 6 steps) to 62 s (18 atoms, 180 k-points, 2 steps) on 16 vCPUs (AMD EPYC), summing to 4.8 min.", "r²SCAN+U single point (18 atoms, 196 k-points, spin-polarised, light settings): 11 s on 16 vCPUs (AMD EPYC).", "r²SCAN+U single point (9 atoms, 324 k-points, spin-polarised, light settings): 43 s on 4 vCPUs (AMD EPYC).", "r²SCAN+U single point with band energies, 3 runs (9 atoms, 360 k-points, spin-polarised): from 11 s (bands at 20 k-points) to 19 s (bands at 348 k-points) on 16 vCPUs (AMD EPYC), summing to 42 s.", "Together these used 3.3 vCPU-hours."]}}